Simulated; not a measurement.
{"formula": "MgCd3O4", "space_group": "P-43m", "property": "lattice thermal conductivity", "of": {"temperature_K": 300}, "method": {"name": "the phonons' Boltzmann equation with three-phonon, four-phonon and isotope scattering, and wave-like tunnelling between branches, on forces from r²SCAN", "program": "The DFT code, phono3py 4.13 and FourPhonon 1.3, with our own scripts for the force constants", "known_error": "In our test of r²SCAN near 300 K on 44 crystals that are bonded in three dimensions, it lay typically 13% above single crystals' measured values and 50% above polycrystals', and one in ten was off by a factor of 2."}, "notes": ["Mg and Cd are ordered here on sites with like surroundings, over which a real sample may mix them at random. The conductivity is the ordered model's. Scattering by disorder is left out, so the disordered alloy's may be several times lower, above all where it mixes unlike masses.", "The conductivity is a mean over directions, for the perfect lattice as it is at 0 K, whether or not that survives to this temperature.", "The force constants were fitted to the forces in 78 randomly displaced supercells, with Born charges found by perturbation theory with r²SCAN.", "The strongest bonds set the cubic forces' share, which says little of a loosely held atom.", "The carriers' medians are weighted by the heat that each mode carries, and that of the free path needn't be the product of the other two. These medians follow whichever modes still carry the heat, so more scattering can raise them.", "Branches are counted from the lowest at each wavevector.", "The phonons' mesh has 1,331 wavevectors, and a listed mode's share of the heat is that of all its equivalent wavevectors together. The modes nearest Γ also stand for the longer waves that the mesh misses, so their shares, and those of the lowest frequencies, depend on the mesh.", "Tunnelling between branches is in the conductivity, and is left out of the shares of the heat and of the medians.", "The grains' walls are taken to scatter every phonon.", "Wavevectors q are in the reciprocal axes of the conventional cell.", "The remaining notes are on the crystal's structure and ground state.", "The gap of an oxide of Zn, Cd, In or tetravalent Sn in r²SCAN is often half the real one."], "caution": "The crystal's structure or ground state is in some doubt; see the notes after the results.", "structure": {"cell": {"a": 4.938}, "sites": [["Mg", "1a", 0, 0, 0], ["Cd", "3c", 0, 0.5, 0.5], ["O", "4e", 0.2315, 0.2315, 0.2315]], "relaxed_in": "r²SCAN", "starting_structure": "a calculated one from the Alexandria database"}, "values": {"conductivity_W_per_m_K": 10, "isotopically_pure_conductivity_W_per_m_K": 11, "conductivity_in_100_nm_grains_W_per_m_K": 6.3, "frequency_below_which_heat_is_carried_in_100_nm_grains_cm-1": {"50%": 62, "90%": 113}, "percent_of_heat_by_the_lowest_three_branches_in_100_nm_grains": 65, "lattice_thermal_diffusivity_mm2_per_s": 4.6, "isochoric_heat_capacity_MJ_per_m3_K": 2.26, "heat_carriers": {"median_free_path_nm": 54, "median_speed_km_per_s": 2.2, "median_lifetime_ps": 21, "percent_of_heat_capacity_that_carries_half_the_heat": 1.8}, "frequency_below_which_heat_is_carried_cm-1": {"50%": 52, "90%": 100}, "percent_of_heat_by_frequency_cm-1": {"0 to 20": 9, "20 to 40": 23, "40 to 60": 30, "60 to 80": 19, "80 to 100": 9, "100 to 120": 6, "over 120": 5}, "percent_of_heat_by_branch": {"1": 22, "2": 31, "3": 23, "4": 4, "5": 6, "6": 4, "7 to 24": 10}, "modes_that_carry_the_most_heat": [{"branch": 3, "at": "q = (1/11, 1/11, 0)", "equivalent_wavevectors": 12, "frequency_cm-1": 42, "speed_km_per_s": 4.7, "lifetime_ps": 43, "percent_of_heat": 4.6}, {"branch": 2, "at": "q = (1/11, 1/11, 0)", "equivalent_wavevectors": 12, "frequency_cm-1": 27, "speed_km_per_s": 2.8, "lifetime_ps": 110, "percent_of_heat": 4.2}, {"branch": 3, "at": "q = (1/11, 0, 0)", "equivalent_wavevectors": 6, "frequency_cm-1": 28, "speed_km_per_s": 4.5, "lifetime_ps": 65, "percent_of_heat": 3.8}, {"branch": 2, "at": "q = (1/11, 0, 0)", "equivalent_wavevectors": 6, "frequency_cm-1": 14, "speed_km_per_s": 2.3, "lifetime_ps": 260, "percent_of_heat": 3.7}, {"branch": 1, "at": "q = (1/11, 0, 0)", "equivalent_wavevectors": 6, "frequency_cm-1": 14, "speed_km_per_s": 2.3, "lifetime_ps": 260, "percent_of_heat": 3.7}, {"branch": 3, "at": "q = (2/11, 1/11, 0)", "equivalent_wavevectors": 24, "frequency_cm-1": 64, "speed_km_per_s": 4.2, "lifetime_ps": 25, "percent_of_heat": 3.4}, {"branch": 2, "at": "q = (2/11, 1/11, 0)", "equivalent_wavevectors": 24, "frequency_cm-1": 37, "speed_km_per_s": 2.6, "lifetime_ps": 51, "percent_of_heat": 2.7}, {"branch": 3, "at": "q = (2/11, 1/11, 1/11)", "equivalent_wavevectors": 24, "frequency_cm-1": 74, "speed_km_per_s": 4.2, "lifetime_ps": 20, "percent_of_heat": 2.6}], "heat_capacity_weighted_anharmonic_linewidth_percent_of_frequency": 1.2, "cubic_forces_at_classical_thermal_displacements_percent_of_harmonic": 23, "four_phonon_percent_of_heat_carrying_phonons_scattering": 13, "tunnelling_percent_of_conductivity": 2}, "ground_state": {"method": "r²SCAN", "program": "dft", "energy_above_hull_meV_per_atom": 110, "magnetic_order": "none"}, "notes_on_the_results": {"notes": ["The conductivity would be 17% higher without four-phonon scattering, and 4% lower in the relaxation-time approximation.", "Our own correction for the longest sound waves, which phono3py's mesh samples poorly, gives 9% of the conductivity.", "Tunnelling isn't calculated again for the mean values without four-phonon scattering, with one isotope of each element and in grains, but is held at 0.21 W/(m K).", "By the fitted force constants, the lowest optical mode at Γ is 80 cm⁻¹, with 92% of its kinetic energy on Cd; and the lowest mode of the waves that double the cell, at R, is 48 cm⁻¹, with 89% of its kinetic energy on Cd and 11% on O.", "A separate calculation of its harmonic spectrum, by frozen waves, found no imaginary mode at its own wavevectors.", "The remaining notes are on the crystal's structure and ground state.", "Another structure of this formula, one built by analogy with a form of CaCd₃O₄, in space group Cmmm, lies 49 meV per atom below the crystal."]}, "run_times": {"this_property": ["Drawing of randomly displaced supercells: 1 s on 4 vCPUs (AMD EPYC).", "r²SCAN single point, 44 runs: from 9 s (40 atoms, 12 k-points) to 21 s (40 atoms, 24 k-points) on 16 vCPUs (AMD EPYC), summing to 9.5 min.", "r²SCAN single point, 38 runs: from 15 s (24 atoms, 18 k-points) to 31 s (32 atoms, 18 k-points) on 4 vCPUs (AMD EPYC), summing to 14 min.", "r²SCAN DFPT permittivity and Born charges with their ground state (8 atoms, 256 k-points, further k-points of its own for the field's response): 63 s on 4 vCPUs (AMD EPYC).", "phono3py and FourPhonon, phonon Boltzmann transport with three-phonon scattering and randomly sampled four-phonon processes, after a fit of force constants to given forces (8 atoms, 1,331 three-phonon q-points): 1.9 min on 16 vCPUs (AMD EPYC).", "Together these used 4.0 vCPU-hours."]}}